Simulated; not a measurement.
{"formula": "Hf2O(AsO4)2", "space_group": "C2/m", "property": "electric field gradients and quadrupole couplings", "method": {"name": "r²SCAN", "program": "dft", "known_error": "In our tests on 74 crystals, 83 quadrupole couplings of various elements lay typically 10% from the measured ones, and within 25% four times in five, though small ones can be far off."}, "notes": ["The gradients are for atoms at rest. Vzz is the tensor's principal value of largest size. A coupling is the size of eQVzz/h, for the isotope's tabulated quadrupole moment Q (Stone, IAEA, INDC(NDS)-0833, 2021). A site's number counts its element's sites in the structure's order.", "Spin–orbit coupling is left out, which can move the gradients at and beside Hf. In our tests it moved some heavy elements' by next to nothing, and Bi's in Bi₂Se₃ by over half.", "The remaining notes are on the crystal's structure and ground state.", "The gap in r²SCAN is typically 20 to 30% too narrow, by our tests."], "caution": "Some of these results are doubtful; see the notes after them.", "structure": {"cell": {"a": 13.953, "b": 6.828, "c": 10.357, "beta": 132.37}, "sites": [["Hf", "4i", 0.0448, 0, 0.3603], ["Hf", "4i", 0.1496, 0, 0.0937], ["As", "4i", 0.2513, 0, 0.8386], ["As", "4i", 0.3736, 0, 0.5437], ["O", "4i", 0.0421, 0, 0.1569], ["O", "4i", 0.1113, 0, 0.6242], ["O", "4i", 0.168, 0, 0.9058], ["O", "4i", 0.2446, 0, 0.5271], ["O", "4i", 0.3222, 0, 0.3429], ["O", "8j", 0.0363, 0.2998, 0.3498], ["O", "8j", 0.1588, 0.3012, 0.0952]], "relaxed_in": "r²SCAN", "starting_structure": "a guess, made by putting other elements into another crystal's structure, and relaxing or resizing it with learned potentials"}, "values": {"sites": {"Hf1": {"Vzz_1e21_V_per_m2": -16.5, "asymmetry": 0.91, "isotope": "177Hf", "quadrupole_coupling_size_MHz": 1348, "highest_NQR_line_MHz": 263}, "Hf2": {"Vzz_1e21_V_per_m2": -13.6, "asymmetry": 0.92, "isotope": "177Hf", "quadrupole_coupling_size_MHz": 1112, "highest_NQR_line_MHz": 217}, "As1": {"Vzz_1e21_V_per_m2": 7.89, "asymmetry": 0.59, "Vzz_axis": "along c", "isotope": "75As", "quadrupole_coupling_size_MHz": 59.3, "highest_NQR_line_MHz": 31.3}, "As2": {"Vzz_1e21_V_per_m2": -2.52, "asymmetry": 0.83, "Vzz_axis": "along b", "isotope": "75As", "quadrupole_coupling_size_MHz": 19.0, "highest_NQR_line_MHz": 10.5}, "O1": {"Vzz_1e21_V_per_m2": 2.51, "asymmetry": 0.31, "isotope": "17O", "quadrupole_coupling_size_MHz": 1.55, "highest_NQR_line_MHz": 0.458}, "O2": {"Vzz_1e21_V_per_m2": 11.9, "asymmetry": 0.37, "isotope": "17O", "quadrupole_coupling_size_MHz": 7.35, "highest_NQR_line_MHz": 2.15}, "O3": {"Vzz_1e21_V_per_m2": 11.3, "asymmetry": 0.4, "isotope": "17O", "quadrupole_coupling_size_MHz": 7.01, "highest_NQR_line_MHz": 2.04}, "O4": {"Vzz_1e21_V_per_m2": 13.2, "asymmetry": 0.03, "isotope": "17O", "quadrupole_coupling_size_MHz": 8.17, "highest_NQR_line_MHz": 2.45}, "O5": {"Vzz_1e21_V_per_m2": 12.5, "asymmetry": 0.16, "isotope": "17O", "quadrupole_coupling_size_MHz": 7.71, "highest_NQR_line_MHz": 2.3}, "O6": {"Vzz_1e21_V_per_m2": 13.2, "asymmetry": 0.1, "isotope": "17O", "quadrupole_coupling_size_MHz": 8.18, "highest_NQR_line_MHz": 2.45}, "O7": {"Vzz_1e21_V_per_m2": 13.6, "asymmetry": 0.04, "isotope": "17O", "quadrupole_coupling_size_MHz": 8.42, "highest_NQR_line_MHz": 2.52}}}, "ground_state": {"method": "r²SCAN", "program": "dft", "energy_above_hull_meV_per_atom": 0, "magnetic_order": "none"}, "notes_on_the_results": {"notes": ["By Löwdin's projections, As1's p orbital along the axis of Vzz holds 0.65 electrons, and the two across it 0.64 each on average; As2's p orbital along the axis of Vzz holds 0.65 electrons, and the two across it 0.64 each on average. These counts move charge from anions to cations, so they compare only between sites with like neighbours, and to about 0.03 electron. In our tests an imbalance of under 0.2 electron followed the gradient poorly.", "Where the asymmetry is near 1, Vzz's sign and axis say little."]}, "run_times": {"this_property": ["r²SCAN single point with electric field gradients (26 atoms, 108 k-points): 13 s on 16 vCPUs (AMD EPYC).", "r²SCAN single point (26 atoms, 108 k-points): 22 s on 16 vCPUs (AMD EPYC).", "Together these used 9.3 vCPU-minutes."]}}